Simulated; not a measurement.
{"formula": "C9H6CoN8O2", "space_group": "C2", "property": "effective masses", "method": {"name": "r²SCAN+rVV10 without spin–orbit coupling or phonons, as the bare bands' conductivity masses, averaged over each edge's carriers at 300 K", "program": "The DFT code and BoltzTraP2 26.3.1", "known_error": "We have no test on magnets or on bands as narrow as its electrons' and holes', whose masses depend strongly on the functional, and whose real carriers often hop as small polarons."}, "notes": ["The layers lie in the bc plane.", "A carrier's mass is the harmonic mean over directions.", "The distance to the next band is the least at one k-point, among the states within 0.1 eV of the edge.", "The masses are averaged over magnetic domains.", "The moments are held in their order, which a real crystal may have lost at 300 K. Another order, even of nearly the same energy, can halve or double a heavy mass.", "Values are capped at 50 mₑ. A heavier mass is only rough, and the interpolation's noise can make it far too light.", "The remaining notes are on the crystal's structure and ground state.", "Without a U, the gap in r²SCAN+rVV10 of a compound with moments on an open d shell can be several times too narrow.", "r²SCAN+rVV10 can choose the wrong magnetic order, or give one to a crystal that really has none."], "caution": "Some of these results are doubtful; see the notes after them.", "structure": {"cell": {"a": 15.966, "b": 9.404, "c": 7.512, "beta": 106.04}, "sites": [["Co", "2a", 0, 0.0036, 0], ["Co", "2b", 0, 0.505, 0.5], ["C", "4c", 0.0025, 0.703, 0.1537], ["C", "4c", 0.0029, 0.3048, 0.1542], ["C", "4c", 0.106, 0.973, 0.7079], ["C", "4c", 0.1114, 0.9734, 0.4048], ["C", "4c", 0.1942, 0.3623, 0.8293], ["C", "4c", 0.2079, 0.3152, 0.5337], ["C", "4c", 0.2435, 0.2454, 0.9002], ["C", "4c", 0.2411, 0.7, 0.398], ["C", "4c", 0.2382, 0.7052, 0.9034], ["O", "4c", 0.1315, 0.5119, 0.5871], ["O", "4c", 0.1792, 0.5513, 0.1555], ["N", "2a", 0, 0.2383, 0], ["N", "2a", 0, 0.7703, 0], ["N", "4c", 0.0044, 0.6573, 0.2989], ["N", "4c", 0.005, 0.3505, 0.2996], ["N", "4c", 0.087, 0.0023, 0.843], ["N", "4c", 0.0977, 0.0034, 0.2479], ["N", "4c", 0.1351, 0.931, 0.5736], ["N", "4c", 0.1764, 0.3966, 0.6485], ["N", "4c", 0.2241, 0.6624, 0.2162], ["H", "4c", 0.1696, 0.4335, 0.916], ["H", "4c", 0.1923, 0.3506, 0.3916], ["H", "4c", 0.2227, 0.1124, 0.1104], ["H", "4c", 0.1697, 0.6787, 0.8437], ["H", "4c", 0.2557, 0.7936, 0.8275], ["H", "4c", 0.21, 0.6348, 0.4803]], "relaxed_in": "r²SCAN+rVV10", "starting_structure": "a measured one from the Crystallography Open Database"}, "values": {"electron_mass_mₑ": "over 50", "electron_masses_by_direction_mₑ": {"along c": "over 50", "along b": "over 50", "normal to the bc plane": "over 50"}, "electron_mass_within_layers_mₑ": "over 50", "electron_density_of_states_mass_mₑ": 15, "effective_density_of_conduction_states_at_300_K_per_cm3": 1.5e+21, "distance_to_the_next_conduction_band_of_its_spin_eV": 0.29, "hole_mass_mₑ": "over 50", "hole_masses_by_direction_mₑ": {"at 2° from c": "over 50", "along b": "over 50", "at 2° from the normal to the bc plane": "over 50"}, "hole_mass_within_layers_mₑ": "over 50", "hole_density_of_states_mass_mₑ": 14, "effective_density_of_valence_states_at_300_K_per_cm3": 1.3e+21, "distance_to_the_next_valence_band_of_its_spin_eV": 0.03}, "ground_state": {"method": "r²SCAN+rVV10", "program": "dft", "energy_above_hull_meV_per_atom": 402, "magnetic_order": "antiferromagnetic", "kind_of_order_is_decided_in_this_method": false}, "notes_on_the_results": {"notes": ["Electrons: 300 mₑ along c, 400 along b and 24000 normal to the bc plane, with a harmonic mean of 510. Within the layers the mass runs from 300 mₑ along c to 400 along b, with a harmonic mean of 340. Their density-of-states mass, with all bands and valleys, is 15.2 mₑ. At the edge's own wavevector, the next band of its spin lies 0.32 eV higher. Among the states within 0.1 eV of the edge, that vertical distance falls to about 0.29 eV.", "Holes: 74 mₑ at 2° from c, 81 along b and 570 at 2° from the normal to the bc plane, with a harmonic mean of 110. Within the layers the mass runs from 74 mₑ along c to 81 along b, with a harmonic mean of 77. Their density-of-states mass, with all bands and valleys, is 14.0 mₑ. At the edge's own wavevector, the next band of its spin lies 0.05 eV lower. Among the states within 0.1 eV of the edge, that vertical distance falls to about 0.03 eV.", "HSE06 puts a band edge in another valley, so the masses may differ from these.", "The gap of these bands, 1.48 eV, is well under HSE06's, 3.31, but HSE06 can overstate the gaps of such compounds, so either may be the nearer.", "The magnetic cell is twice as large as the crystal's primitive cell. That folds the bands, so the next band can be the same one, brought from another wavevector.", "The remaining notes are on the crystal's structure and ground state.", "Its volume ends 5% smaller than in the measured structure from which it began. The calculation leaves out thermal and zero-point expansion.", "In its magnetic order, a distortion shifts atoms by up to 0.03 Å, which is averaged out in the structure that is given."]}, "run_times": {"this_property": ["r²SCAN+rVV10 single point with band energies, 4 runs (104 atoms, 40 k-points, spin-polarised): from 5.5 min (bands at 31 k-points) to 24 min (bands at 320 k-points) on 16 vCPUs (AMD EPYC), summing to 56 min.", "BoltzTraP2, band interpolation and Boltzmann transport (104 atoms, 16 bands, 31 irreducible k-points): 3 s on 4 vCPUs (AMD EPYC).", "Together these used 15 vCPU-hours."]}}